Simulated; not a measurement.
{"formula": "CaHfRuO6", "space_group": "P-31c", "property": "magnetic ground state among collinear orders", "method": {"name": "r²SCAN", "program": "dft", "known_error": "On oxides and halides that come out as metals without a U in our tests, it told rightly whether a magnet has a net moment or is an antiferromagnet in 25 of 44, and gave moments to 32 of 38 that have no magnetic order. Its competing phases and elements may have used any of our builds. Put on one zero, their energies agreed within 0.13 meV per atom in nine of ten, but about one magnetic run in fifty ended in another state."}, "notes": ["The moments are spins alone, and a site's is that within a sphere whose radius is about 0.4 of its atom's shortest bond. That holds only a third to three quarters of a 4d or 5d ion's spin.", "The values with spin–orbit coupling rest on a further run, with no atom moved and the spins started along c. All the others leave it out.", "The polarisation is averaged over about 0.1 eV.", "Without a U, r²SCAN can turn an insulating oxide or halide with moments into a metal.", "The magnetic orders were compared without spin–orbit coupling, which is strong on Ru, and can change which is lowest.", "r²SCAN can give a metal moments that are too large, or that the real one lacks, and can choose the wrong order."], "caution": "Some of these results are doubtful; see the notes after them.", "structure": {"cell": {"a": 5.278, "c": 9.804}, "sites": [["Ca", "2b", 0, 0, 0], ["Hf", "2c", "1/3", "2/3", 0.25], ["Ru", "2d", "2/3", "1/3", 0.25], ["O", "12i", 0.0222, 0.3759, 0.6407]], "relaxed_in": "r²SCAN", "starting_structure": "a calculated one from the Alexandria database"}, "values": {"magnetic_order": "ferromagnetic", "kind_of_order_is_decided_in_this_method": true, "net_moment_μB_per_formula_unit": 2.0, "magnetisation_T": 0.2, "site_moments_μB": {"Ru": 1.14, "O": 0.06}, "spin_polarisation_at_fermi_level_percent": 100, "whole_band_gap_of_the_insulating_spin_eV": 1.53, "with_spin_orbit": {"sizes_of_spin_moments_μB": {"Ru": 1.13}, "net_spin_moment_μB_per_formula_unit": 1.99}, "without_it_on_the_same_k_points": {"sizes_of_spin_moments_μB": {"Ru": 1.14}, "net_spin_moment_μB_per_formula_unit": 2.0}, "list_of_orders": [{"order": "parallel spins", "energy_meV_per_magnetic_atom": 0}, {"order": "spins opposed in none of the Ru–Ru pairs at 5.28 Å and half at 5.77 Å", "energy_meV_per_magnetic_atom": 20}, {"order": "spins opposed in 2/3 of the Ru–Ru pairs at 5.28 Å and 1/3 at 5.77 Å", "energy_meV_per_magnetic_atom": 38}, {"order": "spins opposed in none of the Ru–Ru pairs at 5.28 Å and all at 5.77 Å", "energy_meV_per_magnetic_atom": 45}]}, "ground_state": {"method": "r²SCAN", "program": "dft", "energy_above_hull_meV_per_atom": 115}, "notes_on_the_results": {"notes": ["By their coarse meshes of k-points, the list's energies can be several meV off.", "No state is clearly lower than this one, of those found from nine collinear starts. The list's distances and energies, per Ru, are from rougher runs with fewer k-points, on the structure relaxed from parallel spins. With the two compared states relaxed and with the full k-points, the best other state lies 17.1 meV per Ru higher. The list leaves out further states, from +47 up.", "The Ru ions lie on a symmetry axis and, by a rough count from the net moment, may have their d level partly filled. Uniform strains that split it led to no clearly lower state, but no run started from a Jahn–Teller distortion that alternates from ion to ion. So r²SCAN could have missed a gap that needs such a distortion, or an order of the orbitals or charges.", "It is a half-metal, with its gap in the minority spin."]}}